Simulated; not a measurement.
{"formula": "La2In8Sn", "space_group": "P4/mmm", "property": "orbital make-up of the electronic states", "method": {"name": "r²SCAN, with Löwdin's projections of the states", "program": "our DFT code", "known_error": "In our tests on 61 crystals, our DFT code and VASP agreed within 0.05 eV on a centre and 1 point on a share nine times in ten, but another choice of orbitals often changes a share by 10 to 60% of itself, and typically moves a centre by 0.1 eV, or by 0.3 for an early metal's d and 0.7 for a metal's p."}, "notes": ["Our DFT code projects the states on free atoms' orbitals, made orthogonal by Löwdin's method, and our own script averages over energy, so counts and shares are approximate.", "A shell's centre is the mean energy of the middle 80% of its filled states, over all its element's atoms, and its marks are the means around their 10% and 90% points. Its count includes its share of the bonds, so a formally empty shell has one too.", "Energies are from the Fermi level, and states are counted down to −12 eV, or −17 for La 5d, In 5s, In 5p, Sn 5s and Sn 5p. A shell may have gaps between its marks, so its centre is a mean and needn't be a level. Weight in a distant band can pull a mark far out, and the centre too.", "Densities of states are of both spins, and are converged to about 5%, except beside narrow peaks and in dips. Those at the Fermi level are averaged over about 0.1 eV, so beside a steep edge they take in its tail.", "The rest of the states lies in shells that aren't named, such as most elements' outer s, or in no orbital, as between the atoms. Most metals' empty p shells aren't projected on, so their neighbours' counts and shares take in part of that weight.", "The d shell of La is wide enough to take in part of the neighbours' states, so its weight in the filled states and at the Fermi level can be too high.", "The f shell of La is empty in the free atom, so its count is mixed in from other states, and its weight in the filled states and at the Fermi level depends much on the projection.", "These states are calculated without spin–orbit coupling, which would split In 5p and Sn 5p."], "values": {"filled_shells": {"La 5d": {"electrons_per_atom": 2.5, "centre_eV": -2.17, "lower_mark_eV": -5.7, "upper_mark_eV": -0.4}, "La 4f": {"electrons_per_atom": 0.1, "centre_eV": -1.23, "lower_mark_eV": -3.9, "upper_mark_eV": -0.1}, "In 5s": {"electrons_per_atom": 1.2, "centre_eV": -5.06, "lower_mark_eV": -7.8, "upper_mark_eV": -1.9}, "In 5p": {"electrons_per_atom": 1.8, "centre_eV": -2.72, "lower_mark_eV": -7.0, "upper_mark_eV": -0.5}, "Sn 5s": {"electrons_per_atom": 1.5, "centre_eV": -6.68, "lower_mark_eV": -9.2, "upper_mark_eV": -1.4}, "Sn 5p": {"electrons_per_atom": 2.4, "centre_eV": -3.13, "lower_mark_eV": -6.7, "upper_mark_eV": -0.9}}, "states_at_the_fermi_level_per_eV_per_atom": 0.49, "mean_states_per_eV_per_atom_in_ranges_from_the_fermi_level": {"−1.5 to 0 eV": 0.56, "−0.3 to 0 eV": 0.5, "0 to 0.3 eV": 0.46, "0 to 1.5 eV": 0.56}, "shares_at_the_fermi_level_percent": {"In 5p": 48, "La 5d": 25, "In 5s": 12, "La 4f": 4, "Sn 5p": 4, "Sn 5s": 4, "the rest": 3}, "states_at_the_fermi_level_per_eV_per_atom_of_its_element": {"La 5d": 0.66, "La 4f": 0.11, "In 5s": 0.08, "In 5p": 0.32, "Sn 5s": 0.2, "Sn 5p": 0.22}}, "structure": {"cell": {"a": 4.692, "c": 14.05}, "sites": [["La", "2g", 0, 0, 0.3267], ["In", "2e", 0, 0.5, 0.5], ["In", "2h", 0.5, 0.5, 0.3331], ["In", "4i", 0, 0.5, 0.1498], ["Sn", "1a", 0, 0, 0]], "relaxed_in": "r²SCAN", "starting_structure": "a calculated one from the Alexandria database"}, "ground_state": {"method": "r²SCAN", "program": "our DFT code", "energy_above_hull_meV_per_atom": 83, "magnetic_order": "none"}, "notes_on_the_results": {"notes": ["Within 1.5 eV of the Fermi level the density of states, per eV and atom and averaged over about 0.1 eV, is highest (0.75) at −1.15 eV. Within 1.5 eV of the Fermi level it is lowest (0.44) at +0.25 eV."]}, "run_times": {"this_property": ["Our DFT code, r²SCAN single point with density of states (11 atoms, 192 k-points, 980-point k-mesh for the density of states): 31 s on 16 vCPUs (Intel Xeon)."]}}